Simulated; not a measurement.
{"formula": "HfZrMnIr", "space_group": "F-43m", "property": "Bader charges", "method": {"name": "r²SCAN, with Bader's analysis of the density", "program": "our DFT code", "known_error": "In our tests on over 100 crystals, our DFT code's and VASP's mean charges of an element differed by 0.01 e in the median, and by about 0.3 e at most, in perchlorates, where our DFT code's match a calculation with all the electrons."}, "notes": ["A Bader charge is not an oxidation state: in a salt it's usually smaller, and in an alloy it also counts how the atoms share the space.", "Our own script averages the atoms' charges, and gives any maximum of the density on a bond between two like atoms of a non-metal or metalloid to those atoms.", "Electrons between the atoms, as in an electride, count as an atom's unless the density has a maximum there.", "The values leave out spin–orbit coupling."], "structure": {"cell": {"a": 6.443}, "sites": [["Hf", "4a", 0, 0, 0], ["Zr", "4b", 0.5, 0.5, 0.5], ["Mn", "4c", 0.25, 0.25, 0.25], ["Ir", "4d", 0.75, 0.75, 0.75]], "relaxed_in": "r²SCAN", "starting_structure": "a calculated one from the Alexandria database"}, "values": {"mean_charges_e": {"Hf": 1.53, "Zr": 1.56, "Mn": -0.61, "Ir": -2.47}, "mean_basin_volumes_Å3": {"Hf": 13.2, "Zr": 12.8, "Mn": 15.7, "Ir": 25.2}}, "ground_state": {"method": "r²SCAN", "program": "our DFT code", "energy_above_hull_meV_per_atom": 94, "magnetic_order": "none"}, "run_times": {"this_property": ["Our DFT code, r²SCAN single point with Bader charges (4 atoms, 15×15×15 k-mesh): 16 s on 4 vCPUs (AMD EPYC)."]}}